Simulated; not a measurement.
{"fragment": "CoH(PF3)4", "formula": "CoP4HF12", "covered_by": "CH3*, 8 in the cell, or 5.1 a nm²", "face": "CoSi(100)", "about": "Part of a network of reactions for the thermal atomic layer deposition of CoSi on itself. The slab was cut from the crystal at rev-vdW-DF2's lattice (a = 4.419 Å), and is 7.5 Å thick, with its lowest 50% of atoms held and Co and Si outermost. In rev-vdW-DF2 it had the lowest surface energy, by only 1 to 3%, of 29 endings of 6 low-index faces that aren't polar, each in its smallest cell, at chemical potentials midway between those of the film's equilibria with its two neighbouring solids. In rev-vdW-DF2's tests of this slab with Cl, CO and an adatom, a finer k-mesh than the energies' moved an energy of adsorption by up to 0.008 eV (0.5%), a wider cell (where the site was the same) by 0.005 eV (0.3%), and more held layers by 0.01 eV (0.7%), where the percentages are of those energies' mean size. The clean slab has no moment in rev-vdW-DF2, but r²SCAN+rVV10 has a magnetic state that is 20 meV an atom lower, which isn't used.", "method": "Plane-wave PAW DFT in our DFT code. rev-vdW-DF2 made the structures and vibrations, from starts that learned potentials proposed, and r²SCAN+rVV10, optB88-vdW and RPBE are single points on those structures. optB88-vdW is close kin to rev-vdW-DF2, so their agreement shows little. RPBE has no dispersion, so it binds large fragments too weakly, to the slab and to each other. A star marks what is adsorbed. Energies are electronic, with no zero-point energy unless they say so. PET-MAD ran with D3 dispersion. The slab is Co64Si64, with its lowest 64 atoms held, in a cell of 1.56 nm² by 30 Å, with a dipole correction. Its k-mesh is 2×2 shifted for structures and 2×2 shifted for energies, which are extrapolated from a Gaussian smearing of 0.2 eV. Each energy had a search for lower electronic states. rev-vdW-DF2's also tested for a magnet, and the other methods have spin only where it found one. In a bond or a structure the slab's atoms are marked (s) and the layer's (l), and z is from the slab's highest atom under the layer alone. Atoms count as bonded within 1.22 times the sum of their covalent radii plus 0.1 Å, and hollows of different stacking aren't told apart. Wavenumbers are with the slab held still, so by the reduced mass the stretch of a bond to one of its atoms is too low, by up to about half where that atom is much the lighter. The layer is held still too, so the stretch of a heavy atom's bond to one of its light atoms can be several times too low. The layer's copies are spectators, and whatever the equation names is added to them. Every structure has that same count, which stay whole on the slab but are arranged anew, and its energy is taken against the layer alone, as its own search arranged it, which needn't be the lowest way. What is added can squeeze the spectators into the rest of a small cell, which can cost more than on a wide face at this coverage. Only a metal atom that is added, bare or in a complex, may bond to spectators, and not if one of its ligands is their like. Any other bond to one counts as another species, and so as another step. Whether such a layer would form, or last at a process's temperature, isn't tested here.", "the_layer_alone_in_rev-vdW-DF2": {"copies_by_their_bonds": {"C to 1 Co and 1 Si; H to 1 Co": 8}}, "known_errors": ["Against 9 binding energies of H, O and small molecules on Ru, Rh and Ir, derived from measurements, the mean absolute error was 0.33 eV (29% of the mean size) in rev-vdW-DF2, 0.49 (43%) in r²SCAN+rVV10, 0.33 (29%) in optB88-vdW and 0.29 (25%) in RPBE. In rev-vdW-DF2, all of them were too strong. RPBE's error is mostly that of NH₃ and two alkanes, which it binds too weakly or not at all. In rev-vdW-DF2, 7 differences between them of over 0.2 eV (0.61 on average) were 25% off, and 100% had the right sign. So rev-vdW-DF2 missed our pass mark (0.2 eV and 25%, with differences under 50% off and 85% right in sign). Trends between faces are barely tested. No measured case had a halogen, a precursor or a large ligand, or was on Mo or a compound.", "In all 26 whole reactions that were checked against tabulated enthalpies (of metal halides, carbonyls and RuO₄), all four methods put the way from the gaseous precursor to the film too far uphill, by a mean 1.6 to 1.9 eV a molecule (47% to 57% of the mean size). Their spread doesn't show this error, and how it's shared among the steps is unknown.", "That check is of clean faces. Among spectators only two values were checked, water's binding among O on Ru and CO's barrier to burning among O on Rh (with 0.44 of a layer, against the measured 0.5), and the mean absolute error was 0.18 eV (20% of the mean size) in rev-vdW-DF2, 0.33 (37%) in r²SCAN+rVV10, 0.18 (21%) in optB88-vdW and 0.27 (30%) in RPBE. These are too few for a pass.", "A lower arrangement may exist. A fragment that is no step's reactant has seldom had such a start.", "Of 161 random states and tops on covered faces, a search twice as long from another seed found one lower by over 0.1 eV for 29 (18%), by 1.12 eV at most, and only a higher one for 25. It found one for 1 of the 2 that had none.", "In 14 random cases with no spin in the narrower cells, VASP's r²SCAN+rVV10 gave the saddles' heights over their two ends within 0.008 eV of this program's on average (1.0% of their mean size), and 0.04 eV at worst."], "search": "The learned potential PET-MAD relaxed 56 starts, and then 32 changes to the lowest. The starts brought the free molecule down onto the layer or into a hole in it, or took its poses from the clean face, so a lower form may lie behind a barrier. Some were set aside, as it broke up (11 starts). Another learned potential relaxed the lowest again. DFT relaxed 4 of the proposed structures.", "reaction": "CoH(PF3)4(g) → CoH(PF3)4*", "its_energy_eV": {"covered": {"rev-vdW-DF2": -0.43, "r²SCAN+rVV10": -0.53, "optB88-vdW": -0.64, "RPBE": 0.24, "range": "0.88 eV, 191% of their mean size (0.21 eV without RPBE)", "signs": "differ, but only by RPBE's"}, "clean": {"rev-vdW-DF2": -0.72, "r²SCAN+rVV10": -0.84, "optB88-vdW": -0.95, "RPBE": 0.58}}, "rise_from_the_clean_face_eV": {"rev-vdW-DF2": 0.29, "r²SCAN+rVV10": 0.31, "optB88-vdW": 0.31, "RPBE": -0.34, "range": "0.65 eV, 208% of their mean size (0.02 eV without RPBE)", "signs": "differ, but only by RPBE's"}, "in_rev-vdW-DF2": {"bonded": "it lies clear of the slab", "bonded_on_the_clean_face": "no bond to the slab", "bonds_to_the_slab_Å": "none, and the nearest contact is 3.87 Å", "own_bonds_Å": {"Co1–P3": 2.07, "F2–P3": 1.58, "P3–F4": 1.58, "P3–F5": 1.58, "Co1–P7": 2.06, "F6–P7": 1.58, "P7–F8": 1.58, "P7–F9": 1.58, "Co1–P11": 2.07, "F10–P11": 1.57, "P11–F12": 1.57, "P11–F13": 1.57, "Co1–P15": 2.07, "F14–P15": 1.58, "P15–F16": 1.58, "P15–F17": 1.58, "Co1–H18": 1.49}, "bader_charge_e": -0.05, "bader_charges_e": {"Co1": 0.01, "F2": -0.8, "P3": 2.39, "F4": -0.8, "F5": -0.79, "F6": -0.79, "P7": 2.39, "F8": -0.79, "F9": -0.79, "F10": -0.79, "P11": 2.4, "F12": -0.79, "F13": -0.8, "F14": -0.8, "P15": 2.39, "F16": -0.8, "F17": -0.79}, "work_function_eV": {"the_layer_alone": 3.96, "with_it": 4.0}, "wavenumbers_cm-1": "8 12 18 22 25 30 32 35 45 48 53 54 70 74 77 177 181 181 205 212 213 215 223 224 327 329 336 339 351 352 355 356 388 389 402 488 492 503 509 634 642 800 808 812 818 820 822 837 842 850 855 861 904 2001", "to_the_nearest_spectators_Å": ["F13–H(l) 2.62", "F13–H(l) 2.68", "F2–H(l) 2.79"], "structure_Å": "Co1 0.00 0.00 5.87; F2 1.80 2.25 4.60; P3 1.79 0.79 5.22; F4 2.67 0.08 4.11; F5 2.94 1.03 6.28; F6 -0.09 -2.29 8.08; P7 -0.05 -0.73 7.80; F8 1.12 -0.36 8.78; F9 -1.25 -0.31 8.73; F10 1.15 -2.82 5.06; P11 -0.02 -1.80 4.83; F12 -1.23 -2.78 5.05; F13 -0.02 -1.79 3.26; F14 -1.63 2.29 4.45; P15 -1.73 0.88 5.16; F16 -2.67 0.17 4.11; F17 -2.84 1.27 6.21; H18 0.02 1.28 6.64; H(l) -2.46 -2.14 2.37; H(l) 2.18 -2.81 2.12; H(l) 2.15 3.48 2.12"}, "doubts": ["Some of these results are doubtful; see the notes after them."], "notes_on_the_results": {"doubts": ["On PET-MAD 11 of 56 starts of CoH(PF3)4* broke up, so it may split where it reaches the slab, as most of those starts put it in a ready hole in the layer. Its state is only the lowest that stayed whole."]}, "run_times": ["a search for a fragment's layers with the learned potential PET-MAD (224 atoms): 8,632 s on 16 vCPUs (AMD EPYC).", "anneals by molecular dynamics, and relaxations with a learned potential, and not DFT (160 atoms): 104 s on one shared H100.", "relaxations with a learned potential, and not DFT, 2 runs (160 to 178 atoms): 1 to 3 s each on one shared H100.", "rev-vdW-DF2 relaxation of a slab in our DFT code, 8 runs (160 to 178 atoms): 235 to 1,275 s each on 16 vCPUs (AMD EPYC, Intel Xeon).", "rev-vdW-DF2 single point on a slab in our DFT code, with a search for lower electronic states, 4 runs (160 to 178 atoms): 188 to 5,183 s each on 16 vCPUs (Intel Xeon).", "a search for a fragment's poses with the learned potential PET-MAD (146 atoms): 1,573 s on 16 vCPUs (AMD EPYC).", "a search for a fragment's poses among spectators with the learned potential PET-MAD (178 atoms): 881 s on 16 vCPUs (AMD EPYC).", "r²SCAN+rVV10 single point on a slab in our DFT code, with a search for lower electronic states, 2 runs (160 to 178 atoms): 285 to 293 s each on 16 vCPUs (AMD EPYC).", "optB88-vdW single point on a slab in our DFT code, with a search for lower electronic states, 2 runs (160 to 178 atoms): 83 to 206 s each on 16 vCPUs (AMD EPYC, Intel Xeon).", "RPBE single point on a slab in our DFT code, with a search for lower electronic states, 2 runs (160 to 178 atoms): 56 to 73 s each on 16 vCPUs (AMD EPYC).", "rev-vdW-DF2 force constants of an adsorbate by finite differences in our DFT code, 3 runs (178 atoms): 1,242 to 3,344 s each on 16 vCPUs (AMD EPYC, Intel Xeon)."]}